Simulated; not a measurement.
{"formula": "Hf3Si2", "space_group": "P4/mbm", "property": "relaxed structure and ground state", "method": {"name": "vdW-DF3-opt2", "program": "VASP 6.6.1", "in_general": "The crystal is relaxed with density functional theory in VASP, a plane-wave PAW code, using vdW-DF3-opt2, a nonlocal van der Waals functional, with spin. DFT starts from a learned potential's guess (PET-MAD or PET-OMat) where that lies near the starting structure, and from the starting structure too where the guess goes far. A few collinear magnetic orders are tried wherever a moment survives, and the relaxation keeps the starting symmetry unless such an order lowers it. All this is at 0 K, for perfectly ordered crystals, without zero-point energy, spin–orbit coupling or a Hubbard U. VASP gives the energies, forces and stresses, and our own optimiser moves the atoms and the cell, with the stress corrected for the finite cutoff."}, "structure": {"cell": {"a": 7.005, "c": 3.627}, "sites": [["Hf", "2a", 0, 0, 0], ["Hf", "4h", 0.1741, 0.6741, 0.5], ["Si", "4g", 0.376, 0.876, 0]], "relaxed_in": "vdW-DF3-opt2", "starting_structure": "a calculated one from the Materials Project", "before_relaxation": {"space_group": "P4/mbm", "cell": {"a": 6.99, "c": 3.663}, "sites": [["Hf", "2a", 0, 0, 0], ["Hf", "4h", 0.1732, 0.6732, 0.5], ["Si", "4g", 0.3764, 0.8764, 0]]}}, "values": {"volume_Å3_per_atom": 17.8, "density_g_per_cm3": 11.04, "formation_energy_eV_per_atom": -0.798, "band_gap_eV": 0.0, "magnetic_order": "none"}, "notes_on_the_results": {"notes": ["Relaxed Hf₃Si₂: space group P4/mbm, 10 atoms in the primitive cell, 17.80 Å³ per atom, 11.04 g/cm³", "Neighbours: Hf1 has 4 Si at 2.77 Å and 10 Hf (8 at 3.16 and 2 at 3.63 Å). Hf2 has 6 Si (2 at 2.70 and 4 at 2.79 Å) and 11 Hf at 3.16 to 3.66 Å. Si has 1 Si at 2.46 Å and 8 Hf (2 at 2.70, 2 at 2.77 and 4 at 2.79 Å).", "Formation energy: −0.798 eV per atom, from hcp Hf (space group P6_3/mmc) and Si (space group Fd-3m).", "Magnetism: no moments. No lower state came from starting with parallel spins. The first, coarse run had moments, which died in the relaxation.", "Band gap (vdW-DF3-opt2): none, so it is a metal. The density of states at the Fermi level, averaged over about 0.1 eV, is 0.71 per eV per atom."]}, "run_times": {"this_calculation": ["VASP, vdW-DF3-opt2 single point, 4 runs (10 atoms): from 1.8 min (160 k-points, light settings) to 3.1 min (252 k-points) on 16 vCPUs, summing to 9.7 min.", "The learned potential PET-OMat, finite-difference Hessian to precondition DFT's relaxation, 2 runs (10 atoms): 11 s each on 4 vCPUs (Intel Xeon).", "VASP, vdW-DF3-opt2 relaxation, 2 runs (10 atoms, 108 k-points, spin-polarised, 4 steps): 3.9 to 5.4 min each on 16 vCPUs (AMD EPYC).", "VASP, vdW-DF3-opt2 single point with band energies (10 atoms, 252 k-points, bands at 88 k-points): 6.0 min on 16 vCPUs (AMD EPYC).", "Together these used 6.7 vCPU-hours."]}}